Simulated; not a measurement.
{"formula": "RbVOF3", "space_group": "Pbam", "property": "dielectric response", "method": {"name": "r²SCAN+U (U = 1 eV on V) finite displacements for the vibrations and the Born charges, by forces and Berry phases, and HSE06 perturbation theory for the electronic permittivity, at 0 K, in its magnetic order and averaged over that order's domains", "program": "dft", "known_error": "In our tests of this method on magnetic insulators in which HSE06 gave a value, most of them with a U, the electronic permittivity was typically 5% from the measured one (12 crystals, whose mean errors reached 10%), and the static one typically 7% (15, many measured at room temperature, whose mean errors reached 21%)."}, "notes": ["Perturbation theory here doesn't take r²SCAN with spin, so the electronic permittivity is HSE06's, on the same structure.", "The indices and the reflectance, at normal incidence, hold well below the gap and above the vibrations, and the polarisability is by Clausius and Mossotti's relation. A single permittivity is a mean over directions, and the single index and the reflectance follow from the mean electronic permittivity. The principal indices are listed lowest first, and the birefringence is their spread.", "Tensors have x along a and y in the plane of a and b, and a Born tensor is that of the atom at its site's listed position, with a row for each direction of the field. An element's sites are numbered in the structure's order.", "The listed frequencies are harmonic, at Γ and transverse, with each degenerate set given once. Stability away from Γ wasn't calculated.", "The remaining notes are on the crystal's structure and ground state.", "In our tests on five chlorides and bromides, the gap in r²SCAN with a U was up to 1.5 eV too narrow. We have tested no fluoride, whose gap may be several eV too narrow.", "r²SCAN+U can choose the wrong magnetic order, or give one to a crystal that really has none.", "A U can give moments to a compound with one d electron that really has none, as it does the metal SrVO₃, and VO₂, whose ions really pair."], "values": {"static_permittivity": 6.19, "electronic_permittivity": 2.28, "ionic_permittivity": 3.91, "refractive_index": 1.51, "principal_refractive_indices": [1.484, 1.491, 1.555], "birefringence": 0.07, "reflectance_below_the_gap": 0.041, "electronic_polarisability_Å3_per_formula_unit": 6.92, "static_permittivity_tensor": [[6.04, 0, 0], [0, 6.61, 0], [0, 0, 5.92]], "electronic_permittivity_tensor": [[2.42, 0, 0], [0, 2.2, 0], [0, 0, 2.22]], "born_charges_e": [{"site": "Rb", "mean": 1.3, "tensor": [[1.36, -0.08, 0], [-0.14, 1.26, 0], [0, 0, 1.27]]}, {"site": "V", "mean": 3.41, "tensor": [[3.45, -0.04, 0], [-0.37, 3.19, 0], [0, 0, 3.59]]}, {"site": "O", "mean": -1.24, "tensor": [[-2.13, -0.32, 0], [-0.41, -0.77, 0], [0, 0, -0.83]]}, {"site": "F1", "mean": -1.19, "tensor": [[-0.56, -0.01, 0], [0.04, -0.5, 0], [0, 0, -2.51]]}, {"site": "F2", "mean": -1.11, "tensor": [[-0.96, -0.53, 0], [-0.3, -1.55, 0], [0, 0, -0.8]]}, {"site": "F3", "mean": -1.17, "tensor": [[-1.15, 0.21, 0], [0.24, -1.64, 0], [0, 0, -0.73]]}], "infrared_active_frequencies_cm-1": [39, 63, 80, 83, 94, 99, 102, 145, 149, 190, 209, 212, 218, 242, 243, 293, 300, 303, 307, 314, 502, 503, 503, 537, 602, 1014, 1015], "permittivity_that_each_adds": [0.07, 0.09, 0.81, 0.31, 0.48, 0.19, 0.5, 0.01, 0.0, 0.0, 0.0, 0.02, 0.01, 0.05, 0.01, 0.44, 0.0, 0.06, 0.09, 0.02, 0.11, 0.31, 0.06, 0.16, 0.01, 0.08, 0.0], "other_optical_frequencies_cm-1": [38, 44, 48, 56, 63, 67, 74, 81, 90, 95, 97, 104, 143, 157, 173, 174, 183, 185, 193, 204, 206, 217, 223, 232, 258, 260, 277, 279, 292, 321, 327, 354, 355, 479, 483, 501, 501, 503, 546, 572, 1028, 1033], "highest_polar_longitudinal_frequency_cm-1": 1063}, "structure": {"cell": {"a": 6.746, "b": 14.847, "c": 3.87}, "sites": [["Rb", "4g", 0.193, 0.1682, 0], ["V", "4h", 0.1569, 0.4127, 0.5], ["O", "4h", 0.1114, 0.891, 0.5], ["F", "4g", 0.1101, 0.4145, 0], ["F", "4h", 0.0325, 0.2985, 0.5], ["F", "4h", 0.1553, 0.5438, 0.5]], "relaxed_in": "r²SCAN+U (U = 1 eV on V)", "starting_structure": "a calculated one from the Materials Project"}, "ground_state": {"method": "r²SCAN+U", "program": "dft", "energy_above_hull_meV_per_atom": 3, "magnetic_order": "antiferromagnetic"}, "notes_on_the_results": {"notes": ["Of the 3.91 that the ions add to the mean permittivity, 0.81 comes from the vibration at 80 cm⁻¹ (kinetic energy 53% Rb, 22% F and 16% V), 0.50 from that at 102 cm⁻¹ (56% Rb, 25% F and 16% V) and 0.48 from that at 94 cm⁻¹ (59% Rb, 19% V and 17% F). The polar vibrations' mean frequency, weighted by what each adds and taken over inverse squares, is 107 cm⁻¹. That leaves out those under 63 cm⁻¹, which together add only 0.07.", "The lowest optical vibration's kinetic energy is 39% Rb, 26% F and 25% V, and the highest one's 75% O and 24% V.", "The structure's symmetry forbids piezoelectricity.", "For comparison, the crystal was relaxed again and calculated wholly in PBEsol, with a U of 2.4 eV on V. Its volume there is 0.1% larger. Its gap on the k-mesh is then 2.50 eV. That gives a mean electronic permittivity of 2.48 and a static one of 7.07, with the lowest vibration at 29 cm⁻¹. That relaxation, and any run in PBEsol with phonons or Berry phases, count in this record's times, but not in its values."]}, "run_times": {"this_property": ["r²SCAN+U finite-difference Γ-point phonons with their ground state (48 atoms, 24 k-points, spin-polarised): 27 min on 16 vCPUs (AMD EPYC).", "r²SCAN+U single point with Berry-phase polarisation, 49 runs (48 atoms, 32 k-points, spin-polarised): 30 s to 3.7 min each on 16 vCPUs, summing to 56 min.", "HSE06 single point (48 atoms, 12 k-points, spin-polarised): 26 min on 16 vCPUs (AMD EPYC).", "HSE06 DFPT permittivity and Born charges with their ground state (48 atoms, 12 k-points, further k-points of its own for the field's response, spin-polarised): 14 min on 32 vCPUs (AMD EPYC).", "PBEsol+U single point, 3 runs (48 atoms, spin-polarised): from 13 s (18 k-points) to 35 s (75 k-points) on 16 vCPUs (AMD EPYC), summing to 62 s.", "PBEsol+U search for the lowest filling of the orbitals (48 atoms, 4 k-points, spin-polarised, light settings): 23 s on 4 vCPUs (AMD EPYC).", "PBEsol+U relaxation (48 atoms, 18 k-points, spin-polarised, 6 steps): 35 s on 16 vCPUs (AMD EPYC).", "PBEsol+U single point with band energies, 2 runs (48 atoms, 75 k-points, spin-polarised): 87 s (bands at 56 k-points) and 95 s (bands at 33 k-points) on 16 vCPUs (AMD EPYC).", "PBEsol+U DFPT Γ-point phonons, permittivity and Born charges with their ground state (48 atoms, 24 k-points, further k-points of its own for the field's response, spin-polarised): 9.8 min on 16 vCPUs (AMD EPYC).", "Together these used 41 vCPU-hours."]}}